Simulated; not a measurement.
{"formula": "Cs6ZnCoO5", "space_group": "Cm", "property": "electric field gradients and quadrupole couplings", "method": {"name": "r²SCAN+U+rVV10 (U = 2.3 eV on Co)", "program": "dft", "known_error": "In our tests on 74 crystals, none a known magnet or with a U, 83 quadrupole couplings lay typically 10% from the measured ones, but small ones can be far off, and in four salts with nearly degenerate d orbitals Fe's Mössbauer splittings were mostly 1.6 to 3 times too large."}, "notes": ["The gradients are for atoms at rest. Vzz is the tensor's principal value of largest size. A coupling is the size of eQVzz/h, for the isotope's tabulated quadrupole moment Q (Stone, IAEA, INDC(NDS)-0833, 2021). A site's number counts its element's sites in the structure's order.", "The gradients are those of the magnetic state, whose order, uneven filling of the orbitals or slight distortion can give a site a gradient or an asymmetry that the structure's symmetry forbids. Where it makes a site's atoms differ, the largest is given. An NQR line leaves out the hyperfine field of that order, which would split it.", "The remaining notes are on the crystal's structure and ground state.", "In our tests on oxides, the gap in r²SCAN with a U missed measured ones by 0.5 eV on average, and was about as often too wide as too narrow.", "r²SCAN+U+rVV10 can choose the wrong magnetic order, or give one to a crystal that really has none."], "caution": "The crystal's structure or ground state is in some doubt; see the notes after the results.", "structure": {"cell": {"a": 7.383, "b": 12.22, "c": 7.201, "beta": 95.94}, "sites": [["Cs", "2a", 0, 0, 0], ["Cs", "2a", 0.2881, 0, 0.6196], ["Cs", "4b", 0.1429, 0.2609, 0.3209], ["Cs", "4b", 0.1392, 0.2897, 0.8155], ["Zn", "2a", 0.8292, 0, 0.5087], ["Co", "2a", 0.4331, 0, 0.1362], ["O", "2a", 0.5965, 0, 0.366], ["O", "4b", 0.3472, 0.1315, 0.0449], ["O", "4b", 0.4407, 0.3677, 0.5911]], "relaxed_in": "r²SCAN+U+rVV10 (U = 2.3 eV on Co)", "starting_structure": "a calculated one from the Open Quantum Materials Database"}, "values": {"sites": {"Cs1": {"Vzz_1e21_V_per_m2": -7.07, "asymmetry": 0.73, "isotope": "133Cs", "quadrupole_coupling_size_MHz": 0.587, "highest_NQR_line_MHz": 0.119}, "Cs2": {"Vzz_1e21_V_per_m2": -13.7, "asymmetry": 0.57, "isotope": "133Cs", "quadrupole_coupling_size_MHz": 1.14, "highest_NQR_line_MHz": 0.235}, "Cs3": {"Vzz_1e21_V_per_m2": -5.31, "asymmetry": 0.26, "isotope": "133Cs", "quadrupole_coupling_size_MHz": 0.441, "highest_NQR_line_MHz": 0.094}, "Cs4": {"Vzz_1e21_V_per_m2": -7.17, "asymmetry": 0.34, "isotope": "133Cs", "quadrupole_coupling_size_MHz": 0.594, "highest_NQR_line_MHz": 0.126}, "Zn": {"Vzz_1e21_V_per_m2": 20.0, "asymmetry": 0.12, "isotope": "67Zn", "quadrupole_coupling_size_MHz": 58.9, "highest_NQR_line_MHz": 17.6}, "Co": {"Vzz_1e21_V_per_m2": 4.96, "asymmetry": 0.77, "Vzz_axis": "along b", "isotope": "59Co", "quadrupole_coupling_size_MHz": 50.4, "highest_NQR_line_MHz": 10.1}, "O1": {"Vzz_1e21_V_per_m2": 6.18, "asymmetry": 0.63, "isotope": "17O", "quadrupole_coupling_size_MHz": 3.82, "highest_NQR_line_MHz": 1.08}, "O2": {"Vzz_1e21_V_per_m2": 2.77, "asymmetry": 0.32, "isotope": "17O", "quadrupole_coupling_size_MHz": 1.72, "highest_NQR_line_MHz": 0.505}, "O3": {"Vzz_1e21_V_per_m2": 5.03, "asymmetry": 0.6, "isotope": "17O", "quadrupole_coupling_size_MHz": 3.11, "highest_NQR_line_MHz": 0.881}}}, "ground_state": {"method": "r²SCAN+U+rVV10", "program": "dft", "energy_above_hull_meV_per_atom": 8, "magnetic_order": "ferromagnetic", "kind_of_order_is_decided_in_this_method": false}, "notes_on_the_results": {"notes": ["By Löwdin's projections, Co's d orbitals hold 7.26 electrons, and dxy + dx²−y² − (dxz + dyz)/2 − dz² is +0.62, with z along the axis of Vzz. These counts move charge from anions to cations, so they compare only between sites with like neighbours, and to about 0.03 electron. A positive imbalance makes Vzz more positive, but uneven p orbitals, which aren't counted, often outweigh it.", "The remaining notes are on the crystal's structure and ground state.", "The magnetic order is undecided, since the lowest states are too close to rank with confidence. The spins lie 7.1 Å or more apart and hardly couple, so they would be paramagnetic at all but the lowest temperatures.", "The gap depends on the order: in r²SCAN+U+rVV10 and on the same k-points, another state, with opposed spins and no net moment, has a gap that is 0.08 eV wider.", "The electrons with a U may settle in several states, and this is the lowest that a search found in this cell."]}, "run_times": {"this_property": ["r²SCAN+U+rVV10 single point with electric field gradients (13 atoms, 128 k-points, spin-polarised): 99 s on 16 vCPUs (Intel Xeon).", "r²SCAN+U+rVV10 single point (13 atoms, 128 k-points, spin-polarised): 65 s on 16 vCPUs (Intel Xeon).", "Together these used 44 vCPU-minutes."]}}